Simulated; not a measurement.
{"formula": "Rh3B2", "space_group": "Fdd2", "property": "Bader charges", "method": {"name": "r²SCAN, with Bader's analysis of the density", "program": "our DFT code", "known_error": "In our tests on over 100 crystals, our DFT code's and VASP's mean charges of an element differed by 0.01 e in the median, and by about 0.3 e at most, in perchlorates, where our DFT code's match a calculation with all the electrons."}, "notes": ["Sites are numbered by element in the order of the structure's list, and are given only where an element's atoms differ by 0.05 e or more.", "A Bader charge is not an oxidation state: in a salt it's usually smaller, and in an alloy it also counts how the atoms share the space.", "Our own script averages the atoms' charges, and gives any maximum of the density on a bond between two like atoms of a non-metal or metalloid to those atoms.", "Electrons between the atoms, as in an electride, count as an atom's unless the density has a maximum there."], "structure": {"cell": {"a": 10.187, "b": 12.131, "c": 3.744}, "sites": [["Rh", "8a", 0, 0, 0], ["Rh", "16b", 0.0077, 0.1682, 0.4996], ["B", "16b", 0.0891, 0.3278, 0.5094]], "relaxed_in": "r²SCAN", "starting_structure": "a calculated one from the Alexandria database"}, "values": {"mean_charges_e": {"Rh": -0.13, "B": 0.19}, "charges_of_unlike_sites_e": {"Rh1": -0.07, "Rh2": -0.16}, "mean_basin_volumes_Å3": {"Rh": 14.8, "B": 6.7}}, "ground_state": {"method": "r²SCAN", "program": "our DFT code", "energy_above_hull_meV_per_atom": 46, "magnetic_order": "none"}, "notes_on_the_results": {"notes": ["The remaining notes are on the crystal's structure and ground state.", "The crystal lies 46 meV per atom above another structure of this formula, one from our own calculations in space group P6_3/mmc."]}, "run_times": {"this_property": ["Our DFT code, r²SCAN single point with Bader charges (10 atoms, 900 k-points): 67 s on 4 vCPUs (AMD EPYC)."]}}